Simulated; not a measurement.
{"formula": "Ti3W", "space_group": "Cmcm", "property": "plasma frequency and Fermi velocity", "method": {"name": "r²SCAN", "program": "The DFT code and BoltzTraP2 26.3.1", "known_error": "In our tests on 28 metals, its plasma frequencies missed the measured ones by 13% in the median and were mostly too high, most of all in the magnets Fe and FeSn, at 1.7 and 2.6 times the measured."}, "notes": ["BoltzTraP2 interpolated the bands from 1768 irreducible k-points. The sums over the Fermi surface are at 300 K, without spin–orbit coupling. The plasma frequency is Drude's, unscreened. All electrons are taken to have one mean free path λ, which isn't calculated. Correlations that make electrons heavier are left out."], "structure": {"cell": {"a": 6.665, "b": 8.966, "c": 4.426}, "sites": [["Ti", "4c", 0, 0.1187, 0.25], ["Ti", "8g", 0.2273, 0.3778, 0.25], ["W", "4c", 0, 0.6369, 0.25]], "relaxed_in": "r²SCAN", "starting_structure": "a calculated one from the Open Quantum Materials Database"}, "values": {"plasma_frequency_eV": 3.54, "rms_fermi_velocity_1e5_m_per_s": 2.38, "resistivity_times_mean_free_path_1e-16_ohm_m2": 10.8, "lowest_plasma_frequency_eV": 3.45, "highest_plasma_frequency_eV": 3.67, "resistivity_times_mean_free_path_along_best_axis_1e-16_ohm_m2": 9.13, "resistivity_times_mean_free_path_along_worst_axis_1e-16_ohm_m2": 12.3}, "ground_state": {"method": "r²SCAN", "program": "dft", "energy_above_hull_meV_per_atom": 101, "magnetic_order": "none"}, "notes_on_the_results": {"notes": ["The plasma frequency is 3.67 eV along b, 3.48 along a and 3.45 along c, with a root mean square of 3.54.", "The resistivity times λ is 9.13 × 10⁻¹⁶ Ω m² along b, 11.5 along a and 12.3 along c, with a harmonic mean of 10.8.", "The remaining notes are on the crystal's structure and ground state.", "Another structure of this formula, one from Alexandria in space group P2_1/m, lies 32 meV per atom below the crystal."]}, "run_times": {"this_property": ["r²SCAN single point with band energies (8 atoms, 360 k-points, bands at 112 k-points): 15 s on 4 vCPUs (AMD EPYC).", "r²SCAN single point with band energies, 7 runs (8 atoms, 360 k-points): from 7 s (bands at 257 k-points) to 14 s (bands at 884 k-points) on 16 vCPUs (AMD EPYC), summing to 71 s.", "BoltzTraP2, band interpolation and Boltzmann transport, 4 runs (8 atoms, 11 bands): from 4 s (112 irreducible k-points) to 16 s (1,768 irreducible k-points) on 4 vCPUs (Intel Xeon), summing to 29 s.", "Together these used 22 vCPU-minutes."]}}